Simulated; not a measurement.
{"formula": "Rb2HoBiSe4", "space_group": "P2/m", "property": "relaxed structure and formation energy", "method": {"name": "r²SCAN+rVV10", "program": "Our DFT code, and our DFT code for spin–orbit coupling"}, "notes": ["A learned potential took the relaxation's first steps, and DFT finished it. No distortion of lower symmetry was looked for, except any that an order of spins or orbitals brings, so the crystal may be unstable against one.", "The values with spin–orbit coupling rest on a further run, with no atom moved. All the others leave it out. In our tests on four compounds of Pb, formation energies lay 0.12 eV per atom below measured enthalpies on average without the coupling, and 0.03 below with it.", "The hull is built from a list of measured and predicted phases of these elements, in the same method. Most of those were relaxed by a learned potential and then loosely by DFT, which in a few left the potential's cell as it was.", "A label such as Rb1 counts that element's sites, in the structure's order.", "Our list of phases has no other structure of this formula, so none was compared.", "Ho is calculated as trivalent, with its 4f electrons held in the core, so their moment and levels are left out. Its PAW file is pslibrary's, regenerated with an added f projector that was set by agreement with VASP.", "Without spin–orbit coupling, the gap in r²SCAN+rVV10 of a compound of Pb, Bi or Po can be far wider than the real one, as it is in PbTe and Bi₂Te₃.", "With spin–orbit coupling a gap in r²SCAN+rVV10 is usually too narrow, so it needn't be nearer the real one than the gap without."], "structure": {"cell": {"a": 7.367, "b": 4.222, "c": 8.255, "beta": 107.02}, "sites": [["Rb", "1a", 0, 0, 0], ["Rb", "1e", 0.5, 0.5, 0], ["Ho", "1f", 0, 0.5, 0.5], ["Bi", "1g", 0.5, 0, 0.5], ["Se", "2m", 0.225, 0, 0.6979], ["Se", "2n", 0.2576, 0.5, 0.2978]], "relaxed_in": "r²SCAN+rVV10", "before_relaxation": {"source": "a calculated one from the Alexandria database", "space_group": "P2/m", "cell": {"a": 7.463, "b": 4.287, "c": 8.366, "beta": 107.08}, "sites": [["Rb", "1a", 0, 0, 0], ["Rb", "1e", 0.5, 0.5, 0], ["Ho", "1f", 0, 0.5, 0.5], ["Bi", "1g", 0.5, 0, 0.5], ["Se", "2m", 0.2243, 0, 0.6958], ["Se", "2n", 0.2581, 0.5, 0.3002]]}}, "values": {"formation_energy_eV_per_atom": -1.474, "energy_above_hull_meV_per_atom": 1, "band_gap_eV": 2.15, "gap_is_direct": false, "least_direct_gap_eV": 2.26, "density_g_per_cm3": 5.82, "volume_Å3_per_atom": 30.68, "magnetic_order_without_4f_moments": "none", "formation_energy_with_spin_orbit_eV_per_atom": -1.434, "band_gap_with_spin_orbit_eV": 1.65, "least_direct_gap_with_spin_orbit_eV": 1.71, "dimensions_of_bonding": 3, "is_polar": false, "nearest_neighbours_Å": {"Ho–Se": 2.87, "Bi–Se": 2.95, "Rb–Se": 3.37}, "neighbours": {"Rb1": "6 Se at 3.37 Å [RbSe₆ octahedron, angles 76 to 104°]", "Rb2": "6 Se at 3.44 Å [RbSe₆ octahedron, angles 76 to 104°]", "Ho": "6 Se (2 at 2.87 and 4 at 2.88 Å) [HoSe₆ octahedron, angles 86 to 94°]", "Bi": "6 Se at 2.95 Å [BiSe₆ octahedron, angles 85 to 95°]", "Se1": "2 Ho at 2.88 Å, 1 Bi at 2.95 Å and 3 Rb (1 at 3.37 and 2 at 3.44 Å)", "Se2": "1 Ho at 2.87 Å, 2 Bi at 2.95 Å and 3 Rb (2 at 3.37 and 1 at 3.44 Å)"}, "lowest_mixture_of_other_formulas": [{"formula": "RbBiSe2", "space_group": "R-3m", "share_of_atoms": 0.5, "formation_energy_eV_per_atom": -0.917, "structure_is_by_analogy": true}, {"formula": "RbHoSe2", "space_group": "R-3m", "share_of_atoms": 0.5, "formation_energy_eV_per_atom": -2.033, "structure_is_from": "the Materials Project"}], "energy_above_that_mixture_meV_per_atom": 1}, "notes_on_the_results": {"notes": ["Through its 6 Se, Ho shares edges with 2 Ho and 4 Bi. Through its 6 Se, Bi shares edges with 4 Ho and 2 Bi. That count leaves out Rb.", "The formation energy is relative to bcc Rb, hcp Ho (with weak ferromagnetic 5d moments in r²SCAN+rVV10; another order or stacking of that metal may lie slightly lower), rhombohedral Bi and trigonal Se.", "Formation energies here have false steps from one lanthanide to the next. The energy above the hull mostly cancels these steps. These calculations overstate the lanthanides' contraction. In our r²SCAN tests against measured cells, insulators' volumes were typically 2% too large with Pr or Nd and 1 to 2% too small with Dy to Tm, against 0.5% too large with Y, La or Lu.", "No moments survive from a start with parallel spins.", "The band gap is indirect, from the zone-boundary point k = (0, 0.5, 0.5) to the zone-boundary point k = (0, 0, 0.5). The least direct gap lies at the zone-boundary point k = (0.5, 0, 0). Here k is in the reciprocal axes of the conventional cell.", "The earlier builds can't add it with PAW files that hold 4f electrons in the core. The two runs' gaps are 1.64 eV with the coupling and 2.15 eV without it, and the gap that is given adds that change to the ground state's own."], "on_the_method": {"known_error": "On compounds with a large volume per atom in our tests, it missed measured formation enthalpies by 0.06 eV per atom and volumes by 1.7% on average. Its competing phases and elements may have used any of our builds. Put on one zero, their energies agreed within 0.13 meV per atom in nine of ten, but about one magnetic run in fifty ended in another state."}}, "run_times": {"relaxation_and_ground_state": ["The learned potential PET-OMat, first guess at the structure, which DFT may not use (8 atoms): 8 s on 4 vCPUs (AMD EPYC).", "Our DFT code, r²SCAN+rVV10 single point, 2 runs (8 atoms): 19 s (36 k-points, spin-polarised) and 27 s (168 k-points) on 4 vCPUs (Intel Xeon).", "Our DFT code, r²SCAN+rVV10 relaxation (8 atoms, 36 k-points, 5 steps): 20 s on 4 vCPUs (Intel Xeon).", "Our DFT code, r²SCAN+rVV10 single point with band energies (8 atoms, 36 k-points, bands at 102 k-points): 5 s on 16 vCPUs (AMD EPYC).", "Our DFT code, r²SCAN+rVV10 single point with band energies (8 atoms, 36 k-points, bands at 44 k-points): 17 s on 4 vCPUs (Intel Xeon).", "Our DFT code, r²SCAN+rVV10 single point with band energies (8 atoms, 32 k-points, bands at 11 k-points): 13 s on 4 vCPUs (Intel Xeon).", "Our DFT code, r²SCAN+rVV10+SOC single point with band energies (8 atoms, 32 k-points, bands at 11 k-points, with a search for the band edges over many further k-points): 76 s on 4 vCPUs (Intel Xeon).", "Together these used 13 vCPU-minutes."]}}